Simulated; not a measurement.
{"formula": "HfZr2Se6", "space_group": "P-31m", "property": "electric field gradients and quadrupole couplings", "method": {"name": "r²SCAN+rVV10", "program": "dft", "known_error": "In our tests on 74 crystals, 83 quadrupole couplings of various elements lay typically 10% from the measured ones, and within 25% four times in five, though small ones can be far off."}, "notes": ["The gradients are for atoms at rest. Vzz is the tensor's principal value of largest size. A coupling is the size of eQVzz/h, for the isotope's tabulated quadrupole moment Q (Stone, IAEA, INDC(NDS)-0833, 2021).", "Spin–orbit coupling is left out, which can move the gradients at and beside Hf. In our tests it moved some heavy elements' by next to nothing, and Bi's in Bi₂Se₃ by over half.", "The remaining notes are on the crystal's structure and ground state.", "With spin–orbit coupling a gap in r²SCAN+rVV10 is usually too narrow, so it needn't be nearer the real one than the gap without."], "caution": "The crystal's structure or ground state is in some doubt; see the notes after the results.", "structure": {"cell": {"a": 6.54, "c": 6.192}, "sites": [["Hf", "1a", 0, 0, 0], ["Zr", "2c", "1/3", "2/3", 0], ["Se", "6k", 0.3306, 0, 0.2528]], "relaxed_in": "r²SCAN+rVV10", "starting_structure": "a calculated one from the Alexandria database"}, "values": {"sites": {"Hf": {"Vzz_1e21_V_per_m2": -5.83, "asymmetry": 0.0, "Vzz_axis": "along c", "isotope": "177Hf", "quadrupole_coupling_size_MHz": 475, "highest_NQR_line_MHz": 102}, "Zr": {"Vzz_1e21_V_per_m2": -2.08, "asymmetry": 0.0, "isotope": "91Zr", "quadrupole_coupling_size_MHz": 8.85, "highest_NQR_line_MHz": 2.65}, "Se": {"Vzz_1e21_V_per_m2": 0.4, "asymmetry": 0.65}}}, "ground_state": {"method": "r²SCAN+rVV10", "program": "dft", "energy_above_hull_meV_per_atom": 0, "magnetic_order": "none"}, "notes_on_the_results": {"notes": ["The remaining notes are on the crystal's structure and ground state.", "At its size, the gap in r²SCAN+rVV10 is typically 20 to 40% too narrow, by our tests, and can be under half the real one."]}, "run_times": {"this_property": ["r²SCAN+rVV10 single point with electric field gradients (9 atoms, 192 k-points): 20 s on 4 vCPUs (AMD EPYC)."]}}